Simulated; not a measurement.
{"formula": "Sr2NiRuO6", "space_group": "I4/m", "property": "Mössbauer parameters", "of": {"nucleus": "99Ru"}, "method": {"name": "r²SCAN", "program": "dft", "known_error": "In our tests its isomer shifts missed 11 measured ones by 0.06 mm/s on average, of a range of 1.9."}, "notes": ["The parameters are for atoms at rest. Velocities are for the γ ray of 89.4 keV. They are calculated without the U, on the structure and in the magnetic order that r²SCAN+U gave. The coupling is eQVzz, for the excited level's tabulated quadrupole moment Q of +231 mb (Stone, IAEA, INDC(NDS)-0833, 2021).", "The hyperfine field rests on the calculated magnetic order, leaves out its orbital and dipolar parts, which can be as large, and isn't given as a value. In our tests on two oxides, with parallel spins, it was 0.9 and 2.9 times the measured one.", "The isomer shift is against Ru metal, from the density at the nucleus by a straight line that is fitted to the measured shifts of 11 sites. Four of those are complex ions, which we calculated in salts of our own choice. We haven't compared this nucleus's calculated couplings with measured ones.", "The gradients are those of the magnetic state, whose order, uneven filling of the orbitals or slight distortion can give a site a gradient or an asymmetry that the structure's symmetry forbids.", "The gradient at Ru depends on how its open d shell is filled, which spin–orbit coupling, left out here, can change. In our tests on four salts of Fe with nearly degenerate d orbitals, the splittings were mostly 1.6 to 3 times too large.", "The remaining notes are on the crystal's structure and ground state.", "r²SCAN+U can choose the wrong magnetic order, or give one to a crystal that really has none."], "caution": "The crystal's structure or ground state is in some doubt; see the notes after the results.", "structure": {"cell": {"a": 5.502, "c": 7.936}, "sites": [["Sr", "4d", 0, 0.5, 0.25], ["Ni", "2a", 0, 0, 0], ["Ru", "2b", 0, 0, 0.5], ["O", "4e", 0, 0, 0.2575], ["O", "8h", 0.2231, 0.2917, 0]], "relaxed_in": "r²SCAN+U (U = 2.4 eV on Ni)", "starting_structure": "a calculated one from the Alexandria database"}, "values": {"sites": {"Ru": {"isomer_shift_mm_per_s": 0.25, "quadrupole_coupling_mm_per_s": -0.2, "Vzz_1e21_V_per_m2": -2.53, "asymmetry": 0, "Vzz_axis": "along c (towards a neighbouring O)", "contact_hyperfine_field_T": null}}}, "ground_state": {"method": "r²SCAN+U", "program": "dft", "energy_above_hull_meV_per_atom": 8, "magnetic_order": "ferromagnetic"}, "notes_on_the_results": {"notes": ["At Ru the calculation gives a contact hyperfine field of −21.1 T, counted as positive along the crystal's net spin moment.", "By Löwdin's projections, Ru's d orbitals hold 5.95 electrons, and dxy + dx²−y² − (dxz + dyz)/2 − dz² is −0.09, with z along the axis of Vzz. These counts move charge from anions to cations, so they compare only between sites with like neighbours, and to about 0.03 electron. A positive imbalance makes Vzz more positive, but uneven p orbitals, which aren't counted, often outweigh it.", "The remaining notes are on the crystal's structure and ground state.", "The Ru ions lie on a symmetry axis and, by a rough count from the net moment, may have their d level partly filled. Uniform strains that split it led to no clearly lower state, but no run started from a Jahn–Teller distortion that alternates from ion to ion. So r²SCAN+U could have missed a gap that needs such a distortion, or an order of the orbitals or charges.", "The electrons with a U may settle in several states, and this is the lowest that a search found in this cell.", "The crystal comes out as a metal with its U, which suits insulators: a U favours moments, and an order of charges or orbitals that would open a gap can be missed.", "The ground state leaves out spin–orbit coupling, which is strong on Ru, and can change or remove the moments, and with them the order and any gap."]}, "run_times": {"this_property": ["r²SCAN single point (10 atoms, 4×4×4 k-mesh, spin-polarised): 12 s on 4 vCPUs (AMD EPYC).", "r²SCAN single point, 2 runs (10 atoms, 9×9×9 k-mesh, spin-polarised): 26 to 30 s each on 16 vCPUs (AMD EPYC).", "r²SCAN single point with electric field gradients, 2 runs (10 atoms, spin-polarised): 41 s (12×12×12 k-mesh) and 68 s (15×15×15 k-mesh) on 16 vCPUs (AMD EPYC).", "Together these used 45 vCPU-minutes."]}}